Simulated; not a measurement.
{"formula": "RbCoVCl6", "space_group": "C2", "property": "refractive index and optical absorption", "method": {"name": "r²SCAN+U+rVV10 by independent particles, moved to HSE06's gap, without excitons, local fields, phonons or spin–orbit coupling", "program": "dft", "known_error": "We have no test on magnets, and in our tests on 54 other crystals with direct gaps over 1.2 eV, it missed the refractive index measured below the gap by 3% on average."}, "notes": ["The onsets share the error of HSE06's gap. In our tests on 44 magnetic insulators of 3d metals, HSE06 missed the measured gap, mostly an edge of absorption, by 0.7 eV on average, and was usually too wide.", "Coordinates of k are in the reciprocal axes of the conventional cell.", "The remaining notes are on the crystal's structure and ground state.", "The crystal's structure is within 0.1 Å of space group P312.", "In our tests on five chlorides and bromides, the gap in r²SCAN with a U was up to 1.5 eV too narrow.", "r²SCAN+U+rVV10 can choose the wrong magnetic order, or give one to a crystal that really has none.", "With a U, an order of the d orbitals can distort a crystal far more than it really does."], "caution": "Some of these results are doubtful; see the notes after them.", "structure": {"cell": {"a": 6.265, "b": 10.844, "c": 7.261, "beta": 90.53}, "sites": [["Rb", "2a", 0, 0, 0], ["Co", "2b", 0, 0.6675, 0.5], ["V", "2b", 0, 0.3326, 0.5], ["Cl", "4c", 0.1226, 0.4977, 0.6937], ["Cl", "4c", 0.1795, 0.1877, 0.691], ["Cl", "4c", 0.187, 0.8189, 0.6886]], "relaxed_in": "r²SCAN+U+rVV10 (U = 2.3 eV on Co and 1 eV on V)", "starting_structure": "a calculated one from the Alexandria database"}, "values": {"refractive_index_at_long_wavelengths": 1.73, "electronic_permittivity": 2.99, "refractive_index_at_589_nm": 1.76, "refractive_index_at_589_nm_by_polarisation": {"at 21° from c": 1.74, "at 22° from a": 1.77, "along b": 1.78}, "birefringence_at_long_wavelengths": 0.035, "birefringence_at_589_nm": 0.044, "abbe_number": 28, "onset_of_direct_absorption_at_1_per_μm_eV": 3.22, "onset_above_band_gap_eV": 0.27, "onset_of_direct_absorption_at_10_per_μm_eV": 5.56, "direct_absorption_at_589_nm_per_μm": 0, "efficiency_of_an_ideal_solar_cell_0.5_μm_thick_by_direct_absorption_percent": 1.4}, "ground_state": {"method": "r²SCAN+U+rVV10", "program": "dft", "energy_above_hull_meV_per_atom": 32, "magnetic_order": "ferrimagnetic", "kind_of_order_is_decided_in_this_method": false}, "notes_on_the_results": {"notes": ["Every transition is moved up by 1.56 eV, which makes the least direct gap 3.03 eV, as in HSE06. The band gap in HSE06 is 2.95 eV, and without phonons nothing is absorbed between the two.", "The transition across r²SCAN+U+rVV10's least direct gap, at the zone-boundary point k = (0, 1, 0), is forbidden or nearly so: its Kane energy 2|p|²/m is under 0.01 eV. No transition at that point up to 3.0 eV higher has a mean Kane energy of 1 eV.", "Some polarisation reaches 1 per μm at 3.15 eV, but from 3.46 to 3.73 eV none does, and only at 3.83 eV do they all. The first polarisation lies along a and the last at 26° from c, 65° apart. In between, the strongest absorption falls back to 0.00 per μm, at 3.62 eV.", "Up to 10 eV, the mean ε₂, smoothed by 0.1 eV, has peaks of 0.35 at 3.9 eV, 0.65 at 4.9 eV, 2.8 at 6.9 eV and 2.3 at 8.1 eV.", "Sunlight (AM1.5G) offers 2.1 mA/cm² above the band gap of 2.95 eV, of which a film 500 nm thick on a mirror, with no reflection at its front, absorbs 0.6 by direct transitions. With only the radiative loss of a perfect absorber with that gap, a film's efficiency would be 1.4%. That is as uncertain as the absorption near the edge.", "The shift exceeds the gap that it corrects, so the strength of the absorption near the edge is uncertain. Where that absorption is strong, the index is uncertain too, even at long wavelengths. In a magnet one shift for all transitions is crude, and those within an ion's own shell, which colour many such crystals, are missing.", "A weaker band lies below the main absorption, and the onset at 1 per μm may be either's.", "The remaining notes are on the crystal's structure and ground state.", "The crystal's relaxation began in space group P312 with 9 atoms in the primitive cell, and didn't keep that symmetry.", "The magnetic order is undecided, since the lowest states are too close to rank with confidence."]}, "run_times": {"this_property": ["HSE06 single point with band energies (9 atoms, 32 k-points, bands at 2 k-points, spin-polarised): 57 s on 16 vCPUs (Intel Xeon).", "r²SCAN+U+rVV10 single point with independent-particle optics (9 atoms, 160 k-points, 40-point k-mesh for the optics, 96 bands, k·p interpolation between the k-points, spin-polarised): 69 s on 16 vCPUs (Intel Xeon).", "r²SCAN+U+rVV10 single point with independent-particle optics (9 atoms, 160 k-points, 1 k-point for the optics, 25 empty bands, spin-polarised): 46 s on 16 vCPUs (AMD EPYC).", "Together these used 46 vCPU-minutes."]}}